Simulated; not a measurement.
{"what": "Modifying a surface, as before an etch: O replaced by 2 Br, on bare anatase TiO₂(101)", "coverage": "2 exchanges in the cell, which is 1.7 per nm², or 1/3 for each (1×1) cell of the unreconstructed face", "series": "The coverage changes, through 1, 2, 3, 4 and 6 in the cell.", "method": "Plane-wave PAW DFT in our DFT code, with a smooth cutoff centred on 570 eV, a Γ-centred 2×2 mesh, a dipole correction, and Gaussian smearing of 0.02 eV, extrapolated to zero. Slabs and gases were relaxed in r²SCAN+rVV10. RPBE, rev-vdW-DF2 and HSE06 are single points on the r²SCAN+rVV10 structures and lattice, and of those only rev-vdW-DF2 has dispersion. The cell keeps the untreated lattice, so a modified layer can be strained. Energies have no zero-point, thermal or spin–orbit terms, and none is a barrier. Each slab's energy had a search for lower electronic states, spin-polarised ones included (a lighter one in HSE06). Each gas is the lowest of a few shapes, in each functional's own lowest spin, which needn't be the measured ground state.", "starting_surface": "Ti₄₈O₉₆, over 116.0 Å². The slab was cut from the bulk crystal, with 4 corrugated layers, of which the lowest is held. Its back is bare and relaxed.", "search": "Basin hopping with short anneals, on the learned potentials PET-MAD-XS and PET-MAD-S (1.6), which have no spin, tried 6,393 structures, with the added atoms on the surface, in its bonds and beneath it. The lowest structures with other added elements were also tried here, first on a learned potential. The surface's own atoms could move, but none was added or lost beyond the exchange, which fixes only the net composition. A structure didn't count if a molecule had come off, if two like added atoms had bonded, if one lay among the held atoms, or if it stood over 6 Å above the starting top. DFT calculated 16 of them and relaxed 12, with PET-MAD-S choosing the optimiser's steps. The lowest in this cell needn't be the real surface's form, nor one that it can reach.", "known_errors": "This surface's values haven't been checked against measurements. On elemental metals, r²SCAN+rVV10 overbound 14 measured adatoms by a mean 12% of their bonds (0.41 eV), and RPBE erred by 5%. Against nine measured enthalpies of reactions among main-group gases, the bare electronic energies were off by a mean 2% (0.16 eV) in r²SCAN+rVV10, 8% in RPBE, 5% in rev-vdW-DF2 and 2% in HSE06. Against four of tungsten's fluorides, which also lack spin–orbit coupling, r²SCAN+rVV10 overbound by a mean 7% (0.9 eV). Removal energies haven't been checked against measurements, and aren't etch rates. They can jump by several eV between coverages, with how well the hole heals. Of about 1,600 whose remaining atoms another calculation also reached, a fifth were over 10% lower with the rest in its lowest known form. RPBE's removal energies can be far below the others'. In one test each on Si, TiN and HfO₂, relaxing the slabs in RPBE at its own volume raised them by 1, 5 and 19% (up to 0.65 eV), which closed under a fifth of that difference. A second search, twice as hard and from another seed, ended over 0.05 eV a cell above or below the first in 3 of 78 plain overlayers, and in 33 of 76 rebuilt layers. Those 33 differed by a median 3% of the mean reaction energy (0.04 eV), and four by over 10%. On the same structures and one k-point, VASP differed from our DFT code by a mean 0.7% in both 173 reaction energies (0.01 eV) and 100 removal energies (0.03 eV).", "lowest_structure_in_r²SCAN+rVV10": "The added atoms lie on the surface, and break none of its back bonds.", "reaction_energies_eV (negative is downhill)": [{"reaction": "O(surface) + 2 HBr(g) → 2 Br(surface) + H₂O(g)", "mean_from_the_starting_surface": {"r²SCAN+rVV10": -1.1, "RPBE": -0.33, "rev-vdW-DF2": -0.92, "HSE06": -0.71}, "methods_on_its_sign": "they agree", "mean_from_1_to_2_in_the_cell": {"r²SCAN+rVV10": -1.12, "RPBE": -0.32, "rev-vdW-DF2": -0.94, "HSE06": -0.69}}, {"reaction": "O(surface) + Br₂(g) → 2 Br(surface) + 1/2 O₂(g)", "mean_from_the_starting_surface": {"r²SCAN+rVV10": 0.33, "RPBE": 1.08, "rev-vdW-DF2": 0.62, "HSE06": 0.82}, "methods_on_its_sign": "they agree"}], "taking_off_an_atom": {"about": "The energy to take one atom of the surface into the gas, alone or with ligands from within 5 Å. PET-MAD-S ranked up to 12 unlike atoms that have enough within that reach, mostly with only their own and the nearest others, and DFT relaxed what the easiest of those left behind. That had no further search, so each value is an upper bound on its reaction's energy in this cell. A lone atom was taken from a modified site. Bonds and moves are net changes, since a like atom can drop into the hole. Only these products were tried.", "from_this_surface": [{"leaves_as": "TiBr₄(g)", "its_unpaired_electrons_in_r²SCAN+rVV10": 0, "energy_eV": {"r²SCAN+rVV10": 6.93, "RPBE": 3.31, "rev-vdW-DF2": 5.97, "HSE06": 5.53}, "methods_on_the_sign": "they agree", "bonds_cut": {"Ti–O": 5, "Ti–Br": 5}, "net_bonds_gained_by_the_rest": {"Ti–O": -1}, "its_ligands": "It had 1 of its 4 ligands, and took 3 from other atoms.", "atoms_tried": 1, "largest_move_of_the_rest_Å": 0.55, "with_the_rest_in_its_lowest_known_form": {"about": "Another calculation reached a lower structure of the remaining atoms, by taking TiF₄ off the surface with O replaced by 2 F (2 in the cell). Getting there from this one may take several hops, which weren't calculated.", "energy_eV": {"r²SCAN+rVV10": 5.67, "RPBE": 2.11, "rev-vdW-DF2": 4.76, "HSE06": 4.26}}}]}, "the_modified_layer": {"about": "All in r²SCAN+rVV10, as means over each group. For the surface's own atoms, two numbers are the values before and after the modification. Bonds are judged by distance. A back bond joins two of the starting surface's atoms, other than H and terminal groups, and counts as broken once it's 25% longer or another atom has gone into it. ICOHP (more negative for a stronger covalent bond, and not a bond energy) and the bond order ICOBI come from our DFT code's own, still provisional projection, and compare only between bonds of the same elements. Bader's charges are left out where their basins are in doubt. Löwdin's depend on the projection, and show only trends.", "added_atoms": [{"atoms": "2 Br, bonded to 2 Ti", "height_over_those_Å": 2.09, "Bader_charge_e": -0.53, "Löwdin_charge_e": -0.23, "Br–Ti": {"length_Å": 2.627, "range_Å": [2.43, 2.82], "ICOHP_eV": -2.58, "ICOBI": 0.53}}, {"atoms": "2 Br, bonded to 1 Ti", "height_over_those_Å": 2.24, "Bader_charge_e": -0.47, "Löwdin_charge_e": -0.24, "Br–Ti": {"length_Å": 2.382, "ICOHP_eV": -4.27, "ICOBI": 1.04}}], "lowest_and_highest_added_atom_over_the_starting_top_Å": [0.79, 1.84], "mean_distance_to_the_nearest_like_added_atom_Å": {"Br": 3.77}, "the_surface's_atoms": [{"atoms": "6 Ti, bonded to 1 Br of the added atoms", "rise_Å": 0.07, "Bader_charge_e": [2.31, 2.27], "change_of_Löwdin_charge_e": -0.08, "back_bonds_an_atom": {"before": 5.3, "kept": 4.7, "lost_in_the_exchange": 0.7}, "kept_back_bonds": {"to": "O", "length_Å": [1.95, 1.94], "ICOHP_eV": [-4.33, -4.41], "ICOBI": [0.656, 0.668]}}], "broken_back_bonds_in_the_cell": 0}, "levels_eV": {"about": "The edges are the highest filled and lowest empty levels on the mesh, from the vacuum over the top face. The whole slab's are often states of its untreated back, so the upper half's take only levels with a third or more of their weight above about the starting slab's middle, and can jump by 1 eV or more as a level crosses that share. They are a thin slab's, which may be surface states, and aren't the bulk's ionisation energy or electron affinity.", "edges": {"r²SCAN+rVV10": {"before": {"whole_slab": [-7.74, -5.0], "upper_half": [-7.74, -5.0]}, "after": {"whole_slab": [-7.49, -5.71], "upper_half": [-7.49, -5.71]}}, "HSE06": {"before": {"whole_slab": [-8.47, -4.59], "upper_half": [-8.47, -4.59]}, "after": {"whole_slab": [-7.96, -5.36], "upper_half": [-7.96, -5.36]}}}, "rise_of_the_vacuum_level_over_the_held_atoms'_potential": {"r²SCAN+rVV10": 0.75, "RPBE": 0.71, "rev-vdW-DF2": 0.61, "HSE06": 0.81}}, "other_structures": {"others_that_r²SCAN+rVV10_relaxed_to_within_0.01_to_0.2_eV_a_cell": 5, "some_with_other_sites_or_bonds (which needn't be the next lowest)": [{"r²SCAN+rVV10_energy_above_this_one_eV_a_cell": 0.9, "added_atoms": "2 Br bonded to 1 Ti; 2 Br bonded to 2 Ti. Broken bonds of the surface's own: 1."}]}, "structure": {"about": "Relaxed in r²SCAN+rVV10, in Cartesian Å, and without its 102 deepest atoms.", "cell": [[11.325, 0.0, 0.0], [0.0, 10.247, 0.0], [0.0, 0.0, 32.0]], "added": ["Br 1.78 0.20 16.64", "Br 5.77 0.20 16.64", "Br 9.44 2.67 15.63", "Br 3.77 7.74 15.59"], "others": ["O 5.67 2.75 14.89", "O 1.88 2.75 14.89", "O 0.01 7.80 14.77", "O 7.54 7.80 14.77", "Ti 1.87 1.00 14.40", "Ti 5.67 1.00 14.40", "O 3.77 0.61 14.09", "O 5.66 5.68 14.07", "O 1.88 5.68 14.07", "O 7.57 0.55 14.07", "O 11.30 0.55 14.07", "O 9.44 5.73 14.05", "Ti 7.51 6.21 13.92", "Ti 0.03 6.21 13.92", "Ti 9.44 0.91 13.87", "Ti 3.77 6.05 13.85", "O 7.57 4.21 13.44", "O 11.30 4.21 13.44", "O 5.64 9.36 13.40", "O 1.91 9.36 13.40", "Ti 1.85 3.76 13.40", "Ti 5.70 3.76 13.40", "O 3.77 4.21 13.38", "Ti 7.48 8.97 13.34", "Ti 0.06 8.97 13.34", "O 9.44 9.35 13.31", "Ti 9.44 4.00 13.19", "Ti 3.77 9.17 13.16", "O 9.44 2.09 12.53", "O 1.86 2.01 12.53", "O 5.68 2.01 12.53", "O 3.77 7.23 12.51", "O 7.52 7.13 12.40", "O 0.03 7.13 12.40", "O 1.86 4.26 11.38", "O 5.69 4.26 11.38", "O 9.44 4.29 11.35", "O 7.53 9.36 11.33", "O 0.02 9.36 11.33", "O 3.77 9.42 11.32"]}, "run_times": ["r²SCAN+rVV10 relaxation of the starting surface in our DFT code, with other functionals' single points (144 atoms): 764 s on 16 vCPUs (AMD EPYC).", "r²SCAN+rVV10 relaxations of a gas in our DFT code, with other functionals' single points, 5 runs (2 to 5 atoms): 143 to 800 s each on 8 vCPUs (AMD EPYC).", "relaxations with the treatment undone, on the learned potential PET-MAD-S (1.6): 169 s on 16 vCPUs (AMD EPYC).", "HSE06 single points in our DFT code, from r²SCAN+rVV10's states (144 atoms): 64 s on one H100.", "basin hopping on the learned potentials PET-MAD-XS and PET-MAD-S (1.6), 2 runs (146 atoms): 1,344 to 1,616 s each on 16 vCPUs (Intel Xeon).", "r²SCAN+rVV10 relaxations of a coverage's candidates in our DFT code, with other functionals' single points (146 atoms): 2,711 s on 16 vCPUs (AMD EPYC).", "relaxations with a learned potential, and not DFT (146 atoms): 2 s on one shared H100.", "r²SCAN+rVV10 relaxations of the surfaces that products leave behind, in our DFT code, with other functionals' single points (141 atoms): 2,004 s on 16 vCPUs (Intel Xeon).", "HSE06 single points in our DFT code, from r²SCAN+rVV10's states (146 atoms): 6,696 s on 32 vCPUs (Intel Xeon)."]}